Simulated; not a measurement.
{"formula": "RbNpVO6", "space_group": "C2", "property": "magnetic ground state among collinear orders", "method": {"name": "r²SCAN", "program": "dft", "known_error": "On compounds of Ce, Yb and the actinides in our tests, it told rightly whether a magnet has a net moment or is an antiferromagnet in 29 of 41, and gave moments to 30 of 43 that have no magnetic order."}, "notes": ["The moments are spins alone, and a site's is that within a sphere whose radius is about 0.4 of its atom's shortest bond.", "A label such as O2 counts that element's sites, in the structure's order.", "The values with spin–orbit coupling rest on a further run, with no atom moved and the spins started along c. All the others leave it out. A small change in an actinide's spin doesn't show that the coupling matters little.", "A partly filled 5f shell has several states in r²SCAN, and a calculation can end in one that is up to 0.1 eV per atom above the lowest, with another gap and another ranking of the magnetic orders.", "The moments on neptunium are the spins alone, without the orbital moment, which opposes the spin and is usually as large or larger. The real moments on neptunium, and their order, may be quite different, or they may vanish.", "r²SCAN puts the filled 5f levels of neptunium too high and the empty ones too low, so the real gap may be much wider than r²SCAN's, as it was by 1.5 to 2 eV in our tests of three dioxides.", "With spin–orbit coupling a gap in r²SCAN is usually too narrow, so it needn't be nearer the real one than the gap without."], "caution": "Some of these results are doubtful; see the notes after them.", "values": {"magnetic_order": "ferromagnetic", "kind_of_order_is_decided_in_this_method": false, "net_moment_μB_per_formula_unit": 1.0, "magnetisation_T": 0.069, "site_moments_μB": {"Np": 0.8, "O2": -0.04}, "with_spin_orbit": {"sizes_of_spin_moments_μB": {"Np": 0.75}, "net_spin_moment_μB_per_formula_unit": 0.93}, "without_it_on_the_same_k_points": {"sizes_of_spin_moments_μB": {"Np": 0.8}, "net_spin_moment_μB_per_formula_unit": 1.0}, "list_of_orders": [{"order": "spins opposed in all of the Np–Np pairs at 5.05 Å, half at 6.07 Å and none at 6.10 Å", "energy_meV_per_magnetic_atom": -0.1}, {"order": "spins opposed in all of the Np–Np pairs at 5.05 Å, half at 6.07 Å and all at 6.10 Å", "energy_meV_per_magnetic_atom": 0.0}, {"order": "spins opposed in none of the Np–Np pairs at 5.05 Å, none at 6.07 Å and all at 6.10 Å", "energy_meV_per_magnetic_atom": 0.0}, {"order": "parallel spins", "energy_meV_per_magnetic_atom": 0}]}, "structure": {"cell": {"a": 5.052, "b": 11.036, "c": 6.096, "beta": 96.32}, "sites": [["Rb", "2a", 0, 0, 0], ["Np", "2b", 0, 0.702, 0.5], ["V", "2b", 0, 0.4206, 0.5], ["O", "4c", 0.141, 0.5238, 0.3417], ["O", "4c", 0.2486, 0.7028, 0.7307], ["O", "4c", 0.2466, 0.8402, 0.3501]], "relaxed_in": "r²SCAN", "starting_structure": "a calculated one from the Alexandria database"}, "ground_state": {"method": "r²SCAN", "program": "dft", "energy_above_hull_meV_per_atom": 5}, "notes_on_the_results": {"notes": ["By their coarse meshes of k-points, the list's energies can be several meV off.", "The lowest orders that were compared lie within 1 meV per magnetic atom of each other, so in this method the crystal would order only below about 10 K, if at all, unless other pairs of spins couple more strongly.", "The magnetic order is undecided, since the lowest states are too close to rank with confidence. One of them has opposed spins and no net moment, and the values are for another.", "No state is clearly lower than this one, of those found from seven collinear starts. The list's distances and energies, per Np, are from rougher runs with fewer k-points, on the structure relaxed from parallel spins. With the full k-points, and relaxed only where that promised a gain, the best other state lies 0.1 meV per Np lower. That is so slight that parallel spins are shown by convention. The gap depends on the order: in r²SCAN and on the same k-points, another state, with opposed spins and no net moment, has a gap that is 0.10 eV wider. The list leaves out further states, from +0.1 up."]}}